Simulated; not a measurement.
{"formula": "C12H17N3O3", "space_group": "P-1", "property": "effective masses", "method": {"name": "r²SCAN+rVV10 without spin–orbit coupling or phonons, as the bare bands' conductivity masses, averaged over each edge's carriers at 300 K", "program": "The DFT code and BoltzTraP2 26.3.1"}, "notes": ["A carrier's mass is the harmonic mean over directions.", "The distance to the next band is the least at one k-point, among the states within 0.1 eV of the edge.", "A density-of-states mass gives the effective density of states at 300 K, and can lie under the conductivity mass where a band isn't parabolic.", "Values are capped at 50 mₑ. A heavier mass is only rough, and the interpolation's noise can make it far too light.", "Coordinates of k are in the reciprocal axes of the conventional cell.", "The remaining notes are on the crystal's structure and ground state.", "In a crystal of molecules, the gap in r²SCAN+rVV10 was typically 35 to 45% narrower than by G₀W₀ in our tests."], "structure": {"cell": {"a": 4.829, "b": 10.752, "c": 11.828, "alpha": 75.87, "beta": 82.61, "gamma": 88.3}, "sites": [["C", "2i", 0.0297, 0.0377, 0.2222], ["C", "2i", 0.111, 0.9897, 0.3453], ["C", "2i", 0.3242, 0.882, 0.3503], ["C", "2i", 0.3038, 0.8054, 0.8727], ["C", "2i", 0.3059, 0.8648, 0.9669], ["C", "2i", 0.3181, 0.398, 0.2892], ["C", "2i", 0.344, 0.2812, 0.9546], ["C", "2i", 0.3493, 0.3462, 0.0432], ["C", "2i", 0.3746, 0.4909, 0.3596], ["C", "2i", 0.3889, 0.8195, 0.474], ["C", "2i", 0.475, 0.6949, 0.8725], ["C", "2i", 0.4787, 0.8223, 0.052], ["H", "2i", 0.0767, 0.0434, 0.5933], ["H", "2i", 0.0777, 0.0392, 0.8007], ["H", "2i", 0.1079, 0.7909, 0.735], ["H", "2i", 0.2173, 0.0623, 0.1581], ["H", "2i", 0.1708, 0.9458, 0.9715], ["H", "2i", 0.2471, 0.8089, 0.3117], ["H", "2i", 0.1966, 0.0696, 0.3726], ["H", "2i", 0.208, 0.7675, 0.5279], ["H", "2i", 0.2174, 0.4289, 0.0453], ["H", "2i", 0.2587, 0.4619, 0.4472], ["H", "2i", 0.2941, 0.584, 0.3158], ["H", "2i", 0.2688, 0.5982, 0.7743], ["H", "2i", 0.4036, 0.4996, 0.6348], ["H", "2i", 0.4492, 0.8909, 0.5183], ["H", "2i", 0.5167, 0.9201, 0.2948], ["H", "2i", 0.4795, 0.8679, 0.1238], ["H", "2i", 0.4388, 0.2483, 0.5283], ["O", "2i", -0.0013, 0.4131, 0.8764], ["O", "2i", 0.0839, 0.3517, 0.2964], ["O", "2i", 0.1597, 0.2659, 0.7887], ["N", "2i", 0.1528, 0.8519, 0.7837], ["N", "2i", 0.1579, 0.3223, 0.8684], ["N", "2i", 0.4605, 0.6278, 0.7845]], "relaxed_in": "r²SCAN+rVV10", "starting_structure": "a measured one from the Crystallography Open Database"}, "values": {"electron_mass_mₑ": 5.3, "electron_masses_by_direction_mₑ": {"at 10° from a": 2.4, "at 8° from b": 6.8, "normal to the ab plane": "over 50"}, "electron_density_of_states_mass_mₑ": 5.3, "effective_density_of_conduction_states_at_300_K_per_cm3": 3e+20, "conduction_bottom_at": "zone-boundary point k = (0.5, −0.5, 0)", "distance_to_the_next_conduction_band_eV": 0.02, "hole_mass_mₑ": 28, "hole_masses_by_direction_mₑ": {"at 11° from a": 12, "at 9° from b": 39, "normal to the ab plane": "over 50"}, "hole_density_of_states_mass_mₑ": 15, "effective_density_of_valence_states_at_300_K_per_cm3": 1.5e+21, "valence_top_at": "near k = (0.33, 0.29, 0.12)", "distance_to_the_next_valence_band_eV": 0.0}, "ground_state": {"method": "r²SCAN+rVV10", "program": "dft", "energy_above_hull_meV_per_atom": 226, "magnetic_order": "none"}, "notes_on_the_results": {"notes": ["Electrons, whose edge lies at the zone-boundary point k = (0.5, −0.5, 0): 2.38 mₑ at 10° from a, 6.84 at 8° from b and 660 normal to the ab plane, with a harmonic mean of 5.29. Their density-of-states mass, with all bands and valleys, is 5.28 mₑ. At the edge's own wavevector, the next band lies 0.16 eV higher. Among the states within 0.1 eV of the edge, that vertical distance falls to about 0.02 eV.", "Holes, whose edge lies at a point near k = (0.33, 0.29, 0.12): 12.4 mₑ at 11° from a, 38.7 at 9° from b and 530 normal to the ab plane, with a harmonic mean of 27.6. Their density-of-states mass, with all bands and valleys, is 15.0 mₑ. At the edge's own wavevector, the next band lies 0.08 eV lower. Among the states within 0.1 eV of the edge, that vertical distance falls to zero.", "The remaining notes are on the crystal's structure and ground state.", "Its volume ends 7% smaller than in the measured structure from which it began. The calculation leaves out thermal and zero-point expansion."], "on_the_method": {"known_error": "We have no test on crystals of molecules or on bands as narrow as its electrons' and holes', whose masses depend strongly on the functional, and whose real carriers often hop as small polarons."}}, "run_times": {"this_property": ["r²SCAN+rVV10 single point with band energies, 6 runs (70 atoms, 20 k-points): from 10 s (bands at 1 k-point) to 1.9 min (bands at 320 k-points) on 16 vCPUs, summing to 5.3 min.", "BoltzTraP2, band interpolation and Boltzmann transport (70 atoms, 4 bands, 303 irreducible k-points): 8 s on 4 vCPUs (AMD EPYC).", "Together these used 85 vCPU-minutes."]}}